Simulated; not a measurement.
{"formula": "SrCaIrGa", "space_group": "R3m", "property": "plasma frequency and Fermi velocity", "method": {"name": "r²SCAN+rVV10", "program": "The DFT code and BoltzTraP2 26.3.1", "known_error": "In our tests on 28 metals, its plasma frequencies missed the measured ones by 13% in the median and were mostly too high, most of all in the magnets Fe and FeSn, at 1.7 and 2.6 times the measured."}, "notes": ["BoltzTraP2 interpolated the bands from 1404 irreducible k-points. The sums over the Fermi surface are at 300 K, without spin–orbit coupling. The plasma frequency is Drude's, unscreened. All electrons are taken to have one mean free path λ, which isn't calculated. Correlations that make electrons heavier are left out."], "structure": {"cell": {"a": 4.262, "c": 23.01}, "sites": [["Sr", "3a", 0, 0, 0], ["Ca", "3a", 0, 0, 0.1719], ["Ir", "3a", 0, 0, 0.4244], ["Ga", "3a", 0, 0, 0.7586]], "relaxed_in": "r²SCAN+rVV10", "starting_structure": "a calculated one from the Alexandria database"}, "values": {"plasma_frequency_eV": 3.46, "rms_fermi_velocity_1e5_m_per_s": 4.73, "resistivity_times_mean_free_path_1e-16_ohm_m2": 20.8, "lowest_plasma_frequency_eV": 3.14, "highest_plasma_frequency_eV": 3.61, "resistivity_times_mean_free_path_along_best_axis_1e-16_ohm_m2": 20.1, "resistivity_times_mean_free_path_along_worst_axis_1e-16_ohm_m2": 22.4}, "ground_state": {"method": "r²SCAN+rVV10", "program": "dft", "energy_above_hull_meV_per_atom": 43, "magnetic_order": "none"}, "notes_on_the_results": {"notes": ["The plasma frequency is 3.61 eV in the ab plane and 3.14 along c, with a root mean square of 3.46. On their own k-mesh, these sums have 0.62 states per eV and atom at the Fermi level.", "The resistivity times λ is 20.1 × 10⁻¹⁶ Ω m² in the ab plane and 22.4 along c, with a harmonic mean of 20.8."]}, "run_times": {"this_property": ["r²SCAN+rVV10 single point with band energies, 2 runs (4 atoms, 400 k-points): 22 s (bands at 80 k-points) and 28 s (bands at 213 k-points) on 4 vCPUs (Intel Xeon).", "r²SCAN+rVV10 single point with band energies, 5 runs (4 atoms, 400 k-points): from 9 s (bands at 320 k-points) to 19 s (bands at 1,404 k-points) on 16 vCPUs (AMD EPYC), summing to 61 s.", "BoltzTraP2, band interpolation and Boltzmann transport, 4 runs (4 atoms, 3 bands): from 5 s (80 irreducible k-points) to 12 s (1,404 irreducible k-points) on 4 vCPUs (AMD EPYC), summing to 28 s.", "Together these used 21 vCPU-minutes."]}}